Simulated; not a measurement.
{"fragment": "Ta(CH2)", "formula": "TaCH2", "face": "Al₃Ta(110)", "about": "Part of a network of reactions for the thermal atomic layer deposition of Al3Ta on itself. The slab was cut from the crystal at rev-vdW-DF2's lattice (a = 3.846, c = 8.550 Å), and is 8.1 Å thick, with its lowest 57% of atoms held and Al outermost. In rev-vdW-DF2 it had the lowest surface energy of 23 endings of 9 low-index faces that aren't polar, each in its smallest cell, at chemical potentials midway between those of the film's equilibria with its two neighbouring solids. In rev-vdW-DF2's tests of this slab with Cl, CO and an adatom, a finer k-mesh than the energies' moved an energy of adsorption by up to 0.01 eV (0.7%), a wider cell (where the site was the same) by 0.01 eV (0.6%), and more held layers by 0.04 eV (2.3%), where the percentages are of those energies' mean size.", "method": "Plane-wave PAW DFT. rev-vdW-DF2 made the structures and vibrations, from starts that learned potentials proposed, and r²SCAN+rVV10, optB88-vdW and RPBE are single points on those structures. optB88-vdW is close kin to rev-vdW-DF2, so their agreement shows little, and RPBE has no dispersion, so it binds large fragments too weakly. A star marks what is adsorbed. Each fragment is alone in its cell on a clean face, where a film that grows is crowded and rough. Energies are electronic, with no zero-point energy unless they say so. The slab is Al66Ta18, with its lowest 48 atoms held, in a cell of 1.40 nm² by 25 Å, with a dipole correction. Its k-mesh is 2×2 shifted for structures and 3×3 for energies, which are extrapolated from a Gaussian smearing of 0.2 eV. Each energy had a search for lower electronic states. rev-vdW-DF2's also tested for a magnet, and the other methods have spin only where it found one. Free molecules and solids were relaxed in rev-vdW-DF2 too, in cells and meshes of their own, and each method has one cutoff for them and the slab. Atoms count as bonded within 1.22 times the sum of their covalent radii plus 0.1 Å, and hollows of different stacking aren't told apart. Wavenumbers are with the slab held still, so by the reduced mass the stretch of a bond to one of its atoms is too low, by up to about half where that atom is much the lighter.", "search": "The learned potential PET-MAD relaxed 40 starts, which were made by docking it at random sites. It then tried 16 changes to the lowest. Another learned potential relaxed 96 more starts. DFT relaxed 3 of the proposed structures.", "known_errors": ["Against 9 binding energies of H, O and small molecules on Ru, Rh and Ir, derived from measurements, the mean absolute error was 0.33 eV (29% of the mean size) in rev-vdW-DF2, 0.49 (43%) in r²SCAN+rVV10, 0.33 (29%) in optB88-vdW and 0.29 (25%) in RPBE. In rev-vdW-DF2, all of them were too strong. RPBE's error is mostly that of NH₃ and two alkanes, which it binds too weakly or not at all. In rev-vdW-DF2, 7 differences between them of over 0.2 eV (0.61 on average) were 25% off, and 100% had the right sign. So rev-vdW-DF2 missed our pass mark (0.2 eV and 25%, with differences under 50% off and 85% right in sign). Trends between faces are barely tested. No measured case had a halogen, a precursor or a large ligand, or was on Mo or a compound.", "In all 26 whole reactions that were checked against tabulated enthalpies (of metal halides, carbonyls and RuO₄), all four methods put the way from the gaseous precursor to the film too far uphill, by a mean 1.6 to 1.9 eV a molecule (47% to 57% of the mean size). Their spread doesn't show this error, and how it's shared among the steps is unknown.", "A random 75 early fragments were searched again, about three times as hard and from another seed. In rev-vdW-DF2 that found a state over 0.1 eV lower (3% of a mean formation energy) in 6 of them, by at most 0.8 eV. The larger ones among them had had about 50 to 65 starts on PET-MAD, where later ones have 112."], "formation_energy_eV": {"reaction": "Ta(solid) + CH4(g) → Ta(CH2)* + H2(g)", "rev-vdW-DF2": 2.36, "r²SCAN+rVV10": 2.55, "optB88-vdW": 2.3, "RPBE": 2.53, "range": "0.25 eV, 10% of their mean size (0.25 eV without RPBE)", "signs": "agree"}, "in_rev-vdW-DF2": {"bonded": "Ta to 5 Al and 1 Ta; C to 1 Al", "bonds_to_the_slab_Å": {"Ta1–Ta(s)": [2.59], "Ta1–Al(s)": [2.68, 2.77, 2.77, 2.94, 3.24], "C2–Al(s)": [2.19]}, "own_bonds_Å": {"Ta1–C2": 2.04, "C2–H3": 1.1, "C2–H4": 1.12}, "bader_charge_e": -0.82, "bader_charges_e": {"Ta1": 0.18, "C2": -1.03, "H3": 0.03, "H4": -0.0}, "work_function_eV": {"clean": 4.01, "with_it": 4.05}, "d_band_centre_of_the_bonded_atoms_when_clean_eV": 0.47, "largest_move_of_a_slab_atom_Å": 0.3, "wavenumbers_cm-1": "70 111 137 153 221 327 562 631 684 1276 2789 3024", "poses_and_their_eV_above_it_on_the_structures_mesh": [["Ta to 5 Al and 1 Ta; C to 1 Al", 0.0], ["Ta to 5 Al and 1 Ta; C to 2 Al", 0.08]], "structure_Å": "Ta1 0.00 0.00 1.20; C2 1.76 -0.67 1.98; H3 2.84 -0.49 2.07; H4 1.35 -1.03 2.96; Ta(s) 0.36 0.07 -1.36; Al(s) -2.35 0.09 -1.03; Al(s) -1.07 2.37 0.25; Al(s) 1.68 -1.98 0.24; Al(s) 1.63 2.17 0.08; Al(s) -1.10 -2.21 0.16"}, "run_times": ["a search for a fragment's poses with the learned potential PET-MAD (88 atoms): 131 s on 16 vCPUs (AMD EPYC).", "relaxations with a learned potential, and not DFT (88 atoms): 10 s on one shared H100.", "rev-vdW-DF2 relaxation of a slab, 4 runs (84 to 88 atoms): 35 to 184 s each on 16 vCPUs (AMD EPYC).", "rev-vdW-DF2 single point on a slab, with a search for lower electronic states, 4 runs (84 to 88 atoms): 18 to 410 s each on 16 vCPUs (AMD EPYC, Intel Xeon).", "r²SCAN+rVV10 single point on a slab, with a search for lower electronic states, 2 runs (84 to 88 atoms): 126 to 173 s each on 16 vCPUs (AMD EPYC).", "optB88-vdW single point on a slab, with a search for lower electronic states, 2 runs (84 to 88 atoms): 29 to 48 s each on 16 vCPUs (AMD EPYC).", "RPBE single point on a slab, with a search for lower electronic states, 2 runs (84 to 88 atoms): 28 to 108 s each on 16 vCPUs (AMD EPYC, Intel Xeon).", "rev-vdW-DF2 force constants of an adsorbate by finite differences in the DFT code (88 atoms): 531 s on 16 vCPUs (Intel Xeon)."]}